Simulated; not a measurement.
{"formula": "Dy2Te5O13", "space_group": "P-1", "property": "band gap under pressure", "method": {"name": "r²SCAN+rVV10, from cells of slightly less and more volume with the shape and atoms relaxed, at 0 K", "program": "our DFT code", "known_error": "In our tests of r²SCAN on nine mostly stiff crystals without moments, the gap's dE/d ln V was on average 1.0 eV from the measured one and its dE/dP 7 meV per GPa, though a soft crystal's error per GPa can be many times that; none of those tests used our PAW files with 4f in the core."}, "notes": ["Its molecules, chains or layers are only weakly bound to one another, so the modulus, and any slope per GPa, is rough.", "With 4f held in the core, the band edges are those of the other electrons, and the real crystal may have a 4f level between them.", "The slopes leave out spin–orbit coupling, which can change them.", "The remaining notes are on the crystal's structure and ground state.", "Dy is calculated as trivalent, with its 4f electrons held in the core, so their moment and levels are left out. Its PAW file is pslibrary's, regenerated with an added f projector that was set by agreement with VASP.", "The gap in r²SCAN+rVV10 is usually too narrow, but the 4f levels that are left out, above all Pr's and Tb's, can really lie inside a wide gap, and make the real one narrower still.", "The ground state's values with spin–orbit coupling are our DFT code's without it, plus the changes that VASP finds in r²SCAN, since our DFT code can't add it with our PAW files that hold 4f electrons in the core."], "caution": "Some of these results are doubtful; see the notes after them.", "structure": {"cell": {"a": 6.933, "b": 8.575, "c": 10.477, "alpha": 88.89, "beta": 86.71, "gamma": 74.99}, "sites": [["Dy", "2i", 0.0034, 0.2652, 0.2636], ["Dy", "2i", 0.4474, 0.4721, 0.3205], ["Te", "2i", 0.1237, 0.3464, 0.6071], ["Te", "2i", 0.1556, 0.8056, 0.1354], ["Te", "2i", 0.2743, 0.3944, 0.9815], ["Te", "2i", 0.2916, 0.8811, 0.4708], ["Te", "2i", 0.4321, 0.9039, 0.8038], ["O", "2i", 0.0466, 0.3494, 0.063], ["O", "2i", 0.0595, 0.0175, 0.1915], ["O", "2i", 0.0609, 0.8195, 0.5319], ["O", "2i", 0.0624, 0.2686, 0.7805], ["O", "2i", 0.1217, 0.49, 0.3933], ["O", "2i", 0.2361, 0.4946, 0.6844], ["O", "2i", 0.3113, 0.7338, 0.7911], ["O", "2i", 0.3299, 0.7427, 0.2688], ["O", "2i", 0.3339, 0.2231, 0.2777], ["O", "2i", 0.3353, 0.514, 0.1149], ["O", "2i", 0.3412, 0.9835, 0.6252], ["O", "2i", 0.4606, 0.1928, 0.0175], ["O", "2i", 0.4649, 0.6733, 0.4963]], "relaxed_in": "r²SCAN+rVV10", "starting_structure": "a measured one from the Crystallography Open Database"}, "values": {"gap_slope_with_pressure_meV_per_GPa": -25.7, "gap_slope_with_log_volume_eV": 1.19, "least_direct_gap_slope_with_log_volume_eV": -0.16, "hydrostatic_bulk_modulus_GPa": 46.4}, "ground_state": {"method": "r²SCAN+rVV10", "program": "our DFT code", "energy_above_hull_meV_per_atom": 7, "band_gap_eV": 3.37, "band_gap_with_spin_orbit_eV": 3.34, "magnetic_order_without_4f_moments": "none"}, "notes_on_the_results": {"notes": ["With 2% less and more volume (steps of 0.02 in ln V), and the shape and atoms relaxed, the pressure changes by +1.00 and −0.85 GPa, which is a bulk modulus of 46.4 GPa. Each 1% of volume changes a by 0.21%, b by 0.32% and c by 0.45%, and the angles too.", "The r²SCAN+rVV10 gap changes by −26 meV when squeezed and by +22 meV when stretched, so dE/d ln V is 1.19 eV and dE/dP is −25.7 meV per GPa.", "The least direct gap changes by 0 meV when squeezed and by −7 meV when stretched, so its dE/d ln V is −0.16 eV and its dE/dP is 3.5 meV per GPa. The two sides differ, so that slope is rough.", "A slope of under 1 eV in the volume is within the method's error, so even its sign is unsure."]}, "run_times": {"this_property": ["Our DFT code, r²SCAN+rVV10 relaxation in a fixed cell, 11 runs (40 atoms, 72 k-points): from 41 s (1 step) to 3.5 min (8 steps) on 16 vCPUs, summing to 25 min.", "Our DFT code, r²SCAN+rVV10 single point with band energies, 3 runs (40 atoms, 18 k-points, bands at 52 k-points): 22 to 32 s each on 16 vCPUs, summing to 78 s.", "Together these used 7.1 vCPU-hours."]}}